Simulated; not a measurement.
{"material": "amorphous Al₆₁Hf₂₀Zr₁₀Sr₉ oxide", "family": "amorphous high-κ oxides", "design": {"base": "Al", "second": "Zr", "second_percent": 10, "third": "Hf", "third_percent": 20, "fourth": "Sr", "fourth_percent": 9, "nitrogen": 0}, "nominal_atomic_percent": {"Al": 23.42, "Hf": 7.68, "O": 61.61, "Sr": 3.45, "Zr": 3.84}, "method": "One cell of this glass, which learned potentials quenched from the melt and DFT then relaxed. One cell's values scatter about the glass's. Springs kept the hot anions from pairing. So fast a quench leaves more disorder than a real glass has, and the composition may really crystallise or unmix. VASP then calculated the cells in r²SCAN+rVV10 at one k-point, without spin. A cell counts as relaxed if no force is over 0.15 eV/Å. A learned potential proposes how the ions follow a strain or a field, and directions in which it slides are pinned. That can leave one cell's modulus a fifth too high. The moduli are Voigt's averages, an upper bound. Neighbours are counted within 1.32 times the cation's usual distance to its three nearest anions, and their means are over the cations. The mean bond length averages each kind of bond's median. The formation energy is from the elements' crystals and molecules, whose runs had their own cutoff and k-meshes, with no correction. The electrons' responses are plain r²SCAN's. The spectrum is of independent electrons on a finer mesh, with the empty bands raised by HSE06's shift. Tauc's line is fitted where α is 30,000 to 200,000 per cm, and no gap is given where it ends well below the cells' lowest transitions. The index is at 633 nm, from ε∞ in a finite field, with that spectrum's dispersion.", "check_against_measurements": {"summary": "Against measurements on dense films and bulk glasses of oxides and oxynitrides, this method's mean error, and its root-mean-square error in a change, were: density 1% low and 5% (45 cases); Young's modulus 18% low and 21% (29 cases); index 1% high and 3% (34 cases); dielectric constant κ 3% low and 37% (76 cases); Tauc gap 13% low and 23% (31 cases, and 1 with no value). Over amorphous materials of all sorts, they were 1% high and 2% for 50 bond lengths, and 1% high and 13% for 53 coordination numbers. No formation energy or thermal conductivity was compared.", "properties": {"density": {"bar": "met", "least_change_taken_as_resolved": "12%"}, "Young's modulus": {"bar": "missed, with an error in a change of 21% (23% among films), against a bar of 11% and 64% for predicting no change", "least_change_taken_as_resolved": "26%"}, "refractive index": {"bar": "missed, with an error in a change of 4.1% among films, against a bar of 3.5% and 19% for predicting no change", "least_change_taken_as_resolved": "7%"}, "dielectric constant κ": {"bar": "missed, with an error in a change of 37% (45% among films), against a bar of 15% and 90% for predicting no change", "least_change_taken_as_resolved": "57%"}, "Tauc gap": {"bar": "missed, with an error in a change of 23%, against a bar of 9% and 39% for predicting no change", "least_change_taken_as_resolved": "26%"}, "mean bond length": {"bar": "missed, with an error in a change of 2.7% among films, against a bar of 2% and 22% for predicting no change", "least_change_taken_as_resolved": "4%"}, "mean coordination number": {"bar": "missed, with an error in a change of 13% (15% among films), against a bar of 10% and 69% for predicting no change", "least_change_taken_as_resolved": "17%"}}}, "atoms_in_the_cell": {"Al": 24, "Hf": 8, "O": 63, "Sr": 3, "Zr": 4}, "density_g_per_cm3": 5.086, "youngs_modulus_gpa": 138.874, "mean_coordination": 5.308, "mean_bond_length_angstrom": 2.015, "formation_energy_ev_per_atom": -3.425, "static_dielectric_constant": 11.175, "refractive_index": 1.831, "tauc_gap_ev": 5.65, "bulk_modulus_gpa": 109.544, "shear_modulus_gpa": 53.881, "electronic_dielectric_constant": 3.281, "hse06_gap_between_levels_at_gamma_ev": 5.69, "failures": [], "structure_from_the_learned_potential": {"cubic_cell_side_angstrom": 10.675, "positions_angstrom": {"Al": [[3.411, 9.984, 0.533], [10.24, 9.832, 2.767], [7.091, 3.214, 8.368], [7.657, 8.884, 2.707], [3.734, 6.13, 3.53], [1.528, 3.601, 10.365], [4.778, 1.382, 4.757], [6.065, 5.065, 1.73], [4.579, 10.134, 7.398], [5.094, 8.139, 2.389], [9.206, 9.097, 5.405], [0.788, 0.6, 0.813], [9.874, 1.628, 8.957], [0.026, 2.105, 3.711], [0.44, 3.982, 7.399], [8.574, 10.344, 0.188], [0.257, 6.987, 10.163], [8.643, 3.126, 5.748], [7.746, 9.954, 7.925], [2.188, 0.141, 8.633], [1.664, 8.171, 2.298], [10.518, 0.939, 6.587], [8.201, 5.841, 3.936], [2.224, 7.845, 7.698]], "Hf": [[5.601, 0.689, 10.023], [0.585, 6.648, 4.909], [9.215, 4.561, 10.004], [2.318, 3.289, 5.115], [6.04, 8.407, 5.198], [7.284, 7.305, 10.289], [8.427, 6.181, 7.132], [3.93, 3.039, 8.05]], "O": [[6.854, 4.842, 3.343], [7.122, 2.906, 6.618], [6.381, 6.372, 5.935], [9.573, 7.374, 5.842], [6.095, 2.381, 4.213], [2.791, 9.555, 7.553], [7.664, 9.284, 6.254], [3.388, 1.785, 3.656], [1.664, 2.137, 0.716], [6.033, 9.444, 3.346], [5.055, 8.429, 6.968], [4.19, 2.584, 5.949], [5.066, 4.548, 7.25], [8.808, 9.776, 3.842], [9.898, 5.867, 3.391], [9.024, 9.276, 1.51], [0.633, 5.218, 10.397], [4.687, 10.521, 5.595], [0.204, 3.178, 9.201], [10.047, 5.295, 7.957], [2.414, 4.437, 1.35], [8.364, 4.869, 5.477], [1.82, 7.627, 6.025], [1.11, 7.854, 9.008], [4.642, 9.592, 10.042], [7.546, 4.913, 8.512], [4.443, 7.634, 4.107], [9.96, 2.713, 6.82], [1.978, 10.436, 10.303], [0.914, 4.809, 5.697], [8.987, 0.552, 7.75], [4.155, 0.919, 0.909], [7.399, 5.368, 0.612], [8.003, 9.312, 9.596], [10.558, 10.046, 5.874], [6.602, 8.137, 1.348], [9.225, 6.701, 10.111], [4.757, 6.269, 2.043], [7.173, 0.669, 0.565], [3.891, 4.646, 4.423], [1.003, 1.599, 5.163], [5.664, 2.589, 9.158], [7.318, 7.454, 8.171], [3.075, 3.844, 9.609], [2.029, 6.5, 3.283], [8.434, 2.7, 9.4], [2.08, 3.296, 7.161], [3.753, 0.989, 8.355], [9.716, 3.93, 1.223], [3.44, 8.634, 1.742], [3.364, 6.625, 8.147], [0.771, 0.926, 8.086], [5.497, 6.582, 9.824], [6.15, 0.009, 8.133], [0.892, 7.151, 1.124], [9.99, 0.639, 10.464], [7.572, 7.484, 3.87], [0.513, 8.493, 3.684], [9.09, 2.453, 4.24], [5.221, 3.532, 1.523], [1.189, 9.854, 1.852], [1.108, 3.473, 3.355], [10.412, 0.959, 2.431]], "Sr": [[3.275, 6.266, 10.554], [7.667, 2.434, 2.264], [2.173, 9.88, 5.067]], "Zr": [[0.524, 5.058, 1.987], [5.313, 6.553, 7.824], [5.813, 4.103, 5.304], [3.461, 2.66, 1.801]]}}, "structure_relaxed_by_dft": {"cubic_cell_side_angstrom": 10.661, "positions_angstrom": {"Al": [[3.403, 9.965, 0.539], [10.226, 9.821, 2.77], [7.073, 3.224, 8.355], [7.641, 8.885, 2.703], [3.723, 6.119, 3.524], [1.524, 3.596, 10.352], [4.777, 1.367, 4.745], [6.064, 5.066, 1.722], [4.57, 10.109, 7.394], [5.085, 8.13, 2.395], [9.194, 9.086, 5.396], [0.788, 0.603, 0.814], [9.866, 1.63, 8.937], [0.03, 2.112, 3.696], [0.441, 3.974, 7.392], [8.569, 10.332, 0.189], [0.25, 6.983, 10.143], [8.636, 3.129, 5.744], [7.735, 9.936, 7.912], [2.176, 0.131, 8.622], [1.658, 8.157, 2.295], [10.502, 0.931, 6.574], [8.186, 5.841, 3.936], [2.228, 7.827, 7.678]], "Hf": [[5.593, 0.68, 10.009], [0.582, 6.635, 4.898], [9.197, 4.556, 9.992], [2.319, 3.282, 5.114], [6.025, 8.402, 5.199], [7.273, 7.305, 10.274], [8.412, 6.19, 7.124], [3.926, 3.025, 8.041]], "O": [[6.838, 4.845, 3.343], [7.115, 2.908, 6.61], [6.386, 6.363, 5.936], [9.565, 7.368, 5.833], [6.086, 2.378, 4.202], [2.785, 9.535, 7.543], [7.654, 9.269, 6.243], [3.384, 1.774, 3.65], [1.66, 2.137, 0.721], [6.015, 9.446, 3.345], [5.047, 8.41, 6.972], [4.184, 2.558, 5.943], [5.057, 4.529, 7.236], [8.788, 9.774, 3.838], [9.877, 5.862, 3.388], [9.015, 9.258, 1.507], [0.621, 5.214, 10.381], [4.685, 10.491, 5.59], [0.206, 3.174, 9.191], [10.024, 5.278, 7.949], [2.411, 4.436, 1.342], [8.362, 4.87, 5.473], [1.837, 7.611, 6.001], [1.098, 7.839, 8.973], [4.63, 9.566, 10.026], [7.506, 4.929, 8.497], [4.436, 7.618, 4.108], [9.95, 2.703, 6.814], [1.971, 10.416, 10.294], [0.903, 4.796, 5.686], [8.978, 0.542, 7.74], [4.15, 0.918, 0.901], [7.404, 5.361, 0.612], [7.987, 9.305, 9.587], [10.555, 10.024, 5.861], [6.591, 8.131, 1.355], [9.207, 6.696, 10.075], [4.752, 6.261, 2.044], [7.168, 0.669, 0.566], [3.881, 4.633, 4.414], [0.999, 1.598, 5.149], [5.66, 2.576, 9.147], [7.3, 7.465, 8.166], [3.073, 3.835, 9.598], [2.019, 6.491, 3.276], [8.424, 2.706, 9.371], [2.084, 3.302, 7.153], [3.745, 0.975, 8.351], [9.713, 3.911, 1.222], [3.428, 8.619, 1.748], [3.359, 6.602, 8.139], [0.774, 0.933, 8.069], [5.491, 6.56, 9.826], [6.139, 0.003, 8.121], [0.887, 7.147, 1.115], [9.982, 0.639, 10.445], [7.557, 7.484, 3.866], [0.5, 8.473, 3.678], [9.082, 2.467, 4.231], [5.226, 3.527, 1.522], [1.198, 9.851, 1.868], [1.115, 3.477, 3.349], [10.389, 0.962, 2.422]], "Sr": [[3.269, 6.256, 10.541], [7.657, 2.429, 2.26], [2.188, 9.866, 5.047]], "Zr": [[0.524, 5.058, 1.981], [5.315, 6.53, 7.825], [5.807, 4.091, 5.296], [3.462, 2.662, 1.801]]}}, "run_times": ["melt and quench on the learned potential PET-MAD-S 1.6 (with VASP's single points, to correct its pressure), 6 runs (101 to 104 atoms): 6,960 to 12,617 s each on 4 vCPUs (AMD EPYC).", "r²SCAN+rVV10 relaxation in VASP, 6 runs (101 to 104 atoms): 306 to 499 s each on 16 vCPUs (AMD EPYC, Intel Xeon).", "r²SCAN response to a field in VASP, 4 runs (101 to 104 atoms): 696 to 1,537 s each on 16 vCPUs (AMD EPYC, Intel Xeon).", "r²SCAN+rVV10 force constants in VASP, 4 runs (101 to 104 atoms): 661 to 1,053 s each on 16 vCPUs (AMD EPYC).", "r²SCAN+rVV10 elastic constants in VASP, 6 runs (101 to 104 atoms): 695 to 1,332 s each on 16 vCPUs (AMD EPYC, Intel Xeon).", "HSE06 levels in VASP, 4 runs (101 to 104 atoms): 152 to 328 s each on 16 vCPUs (AMD EPYC, Intel Xeon).", "r²SCAN optical spectrum in VASP, 4 runs (101 to 104 atoms): 467 to 663 s each on 16 vCPUs (AMD EPYC)."]}